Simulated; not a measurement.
{"formula": "Co3OF5", "space_group": "P-1", "property": "relaxed structure and formation energy", "method": {"name": "r²SCAN+U (U = 2.3 eV on Co)", "program": "dft", "known_error": "On oxides and halides with a U in our tests, it missed measured formation enthalpies by 0.03 eV per atom and volumes by 1% on average. Its competing phases and elements may have used any of our builds. Put on one zero, their energies agreed within 0.13 meV per atom in nine of ten, but about one magnetic run in fifty ended in another state."}, "notes": ["A learned potential took the relaxation's first steps, and DFT finished it. No distortion of lower symmetry was looked for, except any that an order of spins or orbitals brings, so the crystal may be unstable against one.", "The hull is built from a list of measured and predicted phases of these elements, in the same method. Most of those were relaxed by a learned potential and then loosely by DFT, which in a few left the potential's cell as it was.", "The energies of the metals with a U, and of O₂, F₂ and Cl₂, each have a shift that is fitted to measured formation enthalpies.", "In our tests on fluorides of Cr and Co, the method favoured the metal's higher valence by about 0.2 eV per metal atom, which bears on the energy above the hull.", "A label such as Co1 counts that element's sites, in the structure's order.", "The formation energy is relative to Co's fitted energy, O₂'s fitted energy and F₂'s fitted energy.", "In our tests on five chlorides and bromides, the gap in r²SCAN with a U was up to 1.5 eV too narrow. We have tested no fluoride, whose gap may be several eV too narrow.", "r²SCAN+U can choose the wrong magnetic order, or give one to a crystal that really has none."], "caution": "Some of these results are doubtful; see the notes after them.", "values": {"formation_energy_eV_per_atom": -2.09, "energy_above_hull_meV_per_atom": 49, "band_gap_eV": 1.35, "gap_is_direct": false, "least_direct_gap_eV": 1.5, "density_g_per_cm3": 4.71, "volume_Å3_per_atom": 11.28, "magnetic_order": "ferrimagnetic", "kind_of_order_is_decided_in_this_method": true, "net_moment_μB_per_formula_unit": 1.0, "dimensions_of_bonding": 3, "is_polar": false, "nearest_neighbours_Å": {"Co–O": 1.73, "Co–F": 1.96}, "neighbours": {"Co1": "2 O at 2.02 Å and 4 F (2 at 2.03 and 2 at 2.05 Å) [CoO₂F₄ octahedron, angles 79 to 101°]", "Co2": "6 F (2 at 1.96, 2 at 2.06 and 2 at 2.08 Å) [CoF₆ octahedron, angles 78 to 102°]", "Co3": "1 O at 1.99 Å and 5 F (2 at 2.04, 2 at 2.05 and 1 at 2.12 Å) [CoOF₅ octahedron, angles 79 to 104°]", "Co4": "1 O at 1.73 Å and 5 F at 2.01 to 2.06 Å [CoOF₅ octahedron, uneven bonds, angles 79 to 100°]", "O": "3 Co (1 at 1.73, 1 at 1.99 and 1 at 2.02 Å)", "F1": "3 Co (1 at 1.96, 1 at 2.03 and 1 at 2.04 Å)", "F2": "3 Co (1 at 2.05, 1 at 2.06 and 1 at 2.12 Å)", "F3, F4 and F5": "3 Co at 2.01 to 2.08 Å"}, "shortest_distances_of_other_pairs_Å": {"Co–Co": 3.12}, "lowest_mixture_of_other_formulas": [{"formula": "CoF2", "space_group": "P4_2/mnm", "share_of_atoms": 0.833, "formation_energy_eV_per_atom": -2.363, "structure_is_from": "the Materials Project"}, {"formula": "Co3O4", "space_group": "Fd-3m", "share_of_atoms": 0.13, "formation_energy_eV_per_atom": -1.309, "structure_is_from": "the Materials Project"}, {"formula": "O2", "share_of_atoms": 0.037}], "energy_above_that_mixture_meV_per_atom": 49}, "structure": {"cell": {"a": 4.669, "b": 5.596, "c": 7.786, "alpha": 87.65, "beta": 88.68, "gamma": 88.23}, "sites": [["Co", "1a", 0, 0, 0], ["Co", "1e", 0.5, 0.5, 0], ["Co", "2i", 0.0124, 0.3242, 0.6639], ["Co", "2i", 0.4706, 0.8538, 0.6782], ["O", "2i", 0.2045, 0.0337, 0.7697], ["F", "2i", 0.1958, 0.6992, 0.103], ["F", "2i", 0.2098, 0.3617, 0.4268], ["F", "2i", 0.3016, 0.2036, 0.1066], ["F", "2i", 0.3077, 0.5388, 0.7621], ["F", "2i", 0.307, 0.8685, 0.4364]], "relaxed_in": "r²SCAN+U (U = 2.3 eV on Co)", "before_relaxation": {"source": "a calculated one from the Materials Project", "space_group": "P-1", "cell": {"a": 4.719, "b": 5.695, "c": 7.905, "alpha": 87.36, "beta": 88.53, "gamma": 88.28}, "sites": [["Co", "1a", 0, 0, 0], ["Co", "1e", 0.5, 0.5, 0], ["Co", "2i", 0.0157, 0.3203, 0.663], ["Co", "2i", 0.4714, 0.8496, 0.6768], ["O", "2i", 0.2012, 0.0314, 0.77], ["F", "2i", 0.1954, 0.7009, 0.1035], ["F", "2i", 0.2057, 0.3642, 0.4271], ["F", "2i", 0.3044, 0.2041, 0.1051], ["F", "2i", 0.3059, 0.5361, 0.764], ["F", "2i", 0.3063, 0.8695, 0.4361]]}}, "notes_on_the_results": {"notes": ["Through its 2 O and 4 F, Co1 shares edges with 2 Co, and corners with 8 Co (Co–O/F–Co 128 to 131°). Through its 6 F, Co2 shares edges with 2 Co, and corners with 8 Co (Co–F–Co 127 to 132°). Through their 1 O and 5 F, Co3 and Co4 each share edges with 2 Co, and corners with 8 Co (Co–O/F–Co 127 to 133°).", "Another structure of this formula, one from the Materials Project in space group Pmn2_1, lies 6 meV per atom below the crystal. That structure has a formation energy of −2.095 eV per atom and 11.3 Å³ per atom, and is listed with 18 atoms in its primitive cell. On its own mesh of k-points, that structure's gap is 1.1 eV in r²SCAN+U (a full calculation may find another magnetic order, and a gap that differs by about 1 eV).", "Occupations of the d shells' natural orbitals, out of 1 for each spin, with U = 2.3 eV on Co: Co1, majority 1.00, 0.99 × 3, 0.95 and minority 1.00 × 2, 0.13, 0.08, 0.04; Co2, majority 1.00 × 4, 0.99 and minority 1.00, 0.99, 0.10, 0.08, 0.03; Co3, majority 1.00 × 2, 0.99 × 2, 0.98 and minority 1.00 × 2, 0.11, 0.08, 0.03; Co4, majority 1.00 × 4, 0.99 and minority 1.00, 0.31, 0.27, 0.26, 0.11.", "The electrons with a U may settle in several states, and this is the lowest that a search found in this cell.", "The band gap runs from the top of the valence bands at the zone-boundary point k = (0, 0, 0.5) in the majority spin to the bottom of the conduction bands at the zone-boundary point k = (0.5, 0.5, 0.5) in the other. The least direct gap within one spin lies at the zone-boundary point k = (0.5, 0.5, 0.5). Here k is in the reciprocal axes of the conventional cell."]}, "run_times": {"relaxation_and_ground_state": ["The learned potential PET-OMat, first guess at the structure, which DFT may not use (18 atoms): 9 s on 4 vCPUs (AMD EPYC).", "r²SCAN+U single point, 51 runs (spin-polarised): from 9 s (18 atoms, 48 k-points, light settings) to 1.7 min (36 atoms, 24 k-points, light settings) on 16 vCPUs (AMD EPYC), summing to 23 min.", "r²SCAN+U single point, 3 runs (18 atoms, light settings): from 11 s to 25 s (both of those: 24 k-points, spin-polarised) on 4 vCPUs (AMD EPYC), summing to 50 s.", "r²SCAN+U search for the lowest filling of the orbitals, 2 runs (18 atoms, 12 k-points, spin-polarised, light settings): 43 s to 13 min each on 4 vCPUs (AMD EPYC).", "r²SCAN+U relaxation, 6 runs (spin-polarised): from 24 s (18 atoms, 48 k-points, 6 steps) to 74 s (36 atoms, 36 k-points, 8 steps) on 16 vCPUs (AMD EPYC), summing to 4.8 min.", "r²SCAN+U single point with band energies, 3 runs (18 atoms, 192 k-points, spin-polarised): from 23 s (bands at 53 k-points) to 44 s (bands at 187 k-points) on 16 vCPUs (AMD EPYC), summing to 90 s.", "Together these used 8.7 vCPU-hours."]}}